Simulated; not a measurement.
{"formula": "Cu2ZrTeSeS", "space_group": "C2/m", "property": "relaxed structure and formation energy", "method": {"name": "r²SCAN", "program": "dft", "known_error": "On compounds other than oxides and halides in our tests, it missed measured formation enthalpies by 0.06 eV per atom and volumes by 1.6% on average. Its competing phases and elements may have used any of our builds. Put on one zero, their energies agreed within 0.13 meV per atom in nine of ten, but about one magnetic run in fifty ended in another state."}, "notes": ["A learned potential took the relaxation's first steps, and DFT finished it. No distortion of lower symmetry was looked for, except any that an order of spins or orbitals brings, so the crystal may be unstable against one.", "The values with spin–orbit coupling rest on a further run, with no atom moved. All the others leave it out.", "The hull is built from a list of measured and predicted phases of these elements, in the same method. Most of those were relaxed by a learned potential and then loosely by DFT, which in a few left the potential's cell as it was.", "In our tests the cohesive energies of 22 transition metals missed by 0.4 eV per atom on average, and a compound carries its elements' errors in proportion.", "A label such as Cu1 counts that element's sites, in the structure's order.", "Our list of phases has no other structure of this formula, so none was compared.", "r²SCAN puts Cu's and Ag's filled d levels too high, so such a compound's gap is typically 0.6 to 1.1 eV too narrow, and can close."], "caution": "Some of these results are doubtful; see the notes after them.", "structure": {"cell": {"a": 19.915, "b": 3.891, "c": 6.933, "beta": 101.23}, "sites": [["Cu", "4i", 0.0533, 0, 0.148], ["Cu", "4i", 0.2897, 0, 0.5632], ["Zr", "4i", 0.3491, 0, 0.9683], ["Te", "4i", 0.0727, 0, 0.782], ["Se", "4i", 0.2469, 0, 0.2175], ["S", "4i", 0.4041, 0, 0.6869]], "relaxed_in": "r²SCAN", "before_relaxation": {"source": "a calculated one from the Open Quantum Materials Database", "space_group": "C2/m", "cell": {"a": 19.821, "b": 3.88, "c": 6.974, "beta": 99.46}, "sites": [["Cu", "4i", 0.0523, 0, 0.153], ["Cu", "4i", 0.292, 0, 0.5575], ["Zr", "4i", 0.3486, 0, 0.9584], ["Te", "4i", 0.0762, 0, 0.7884], ["Se", "4i", 0.2472, 0, 0.2168], ["S", "4i", 0.4071, 0, 0.6763]]}}, "values": {"formation_energy_eV_per_atom": -0.818, "energy_above_hull_meV_per_atom": 64, "cohesive_energy_eV_per_atom": 4.36, "band_gap_eV": 0.16, "gap_is_direct": false, "least_direct_gap_eV": 0.39, "density_g_per_cm3": 5.76, "volume_Å3_per_atom": 21.96, "magnetic_order": "none", "formation_energy_with_spin_orbit_eV_per_atom": -0.815, "band_gap_with_spin_orbit_eV": 0.12, "least_direct_gap_with_spin_orbit_eV": 0.37, "dimensions_of_bonding": 3, "is_polar": false, "nearest_neighbours_Å": {"Cu–S": 2.27, "Cu–Se": 2.38, "Zr–S": 2.42, "Cu–Te": 2.64}, "neighbours": {"Cu1": "2 S at 2.33 Å (113° apart), 2 Te at 2.64 and 2.65 Å, 1 Cu at 2.65 Å and 2 Zr at 2.97 Å [CuS₂Te₂ tetrahedron, angles 100 to 120°]", "Cu2": "1 S at 2.27 Å, 3 Se (1 at 2.38 and 2 at 2.66 Å), 2 Cu at 2.55 Å and 1 Zr at 2.83 Å [CuSSe₃ tetrahedron, uneven bonds, angles 94 to 121°]", "Zr": "1 S at 2.42 Å, 3 Cu (1 at 2.83 and 2 at 2.97 Å), 3 Se (2 at 2.85 and 1 at 2.92 Å) and 2 Te at 2.86 Å [ZrSSe₃Te₂ octahedron, angles 78 to 102°]", "Te": "2 Cu at 2.64 and 2.65 Å and 2 Zr at 2.86 Å", "Se": "3 Cu (1 at 2.38 and 2 at 2.66 Å) and 3 Zr (2 at 2.85 and 1 at 2.92 Å)", "S": "3 Cu (1 at 2.27 and 2 at 2.33 Å) and 1 Zr at 2.42 Å"}, "shortest_distances_of_other_pairs_Å": {"Zr–Zr": 3.89}, "lowest_mixture_of_other_formulas": [{"formula": "Cu7Te4", "space_group": "P-3m1", "share_of_atoms": 0.458, "formation_energy_eV_per_atom": -0.081, "structure_is_from": "OQMD"}, {"formula": "CuZr2S4", "space_group": "Fd-3m", "share_of_atoms": 0.292, "formation_energy_eV_per_atom": -1.546, "structure_is_from": "the Materials Project"}, {"formula": "ZrSe2", "space_group": "P-3m1", "share_of_atoms": 0.25, "formation_energy_eV_per_atom": -1.577, "structure_is_from": "the Materials Project"}], "energy_above_that_mixture_meV_per_atom": 64}, "notes_on_the_results": {"notes": ["With a gap as narrow as this crystal's, r²SCAN can put the wrong valley lowest, as it does in Ge.", "Through its 2 Te and 2 S, Cu1 shares edges with 1 Cu and 2 Zr, and corners with 4 Cu (Cu–S–Cu 113 to 115°) and 2 Zr. Through its 3 Se and 1 S, Cu2 shares a face with 1 Zr, edges with 2 Cu, and corners with 4 Cu (Cu–S/Se–Cu 94 to 115°) and 7 Zr. Through its 2 Te, 3 Se and 1 S, Zr shares a face with 1 Cu, edges with 2 Cu and 4 Zr, and corners with 9 Cu.", "The formation energy is relative to fcc Cu, ω-Zr (lower in r²SCAN than its usual form), trigonal Te, trigonal Se and orthorhombic S₈.", "No moments survive from a start with parallel spins.", "The band gap is indirect, from Γ to the zone-boundary point k = (0, 0, 0.5). The least direct gap lies at the zone-boundary point k = (0, 0, 0.5). Here k is in the reciprocal axes of the conventional cell.", "Spin–orbit coupling changes the gap by at most a third, and on average narrows the direct gaps by under a third of the least one, so the bands are taken not to be inverted by it."]}, "run_times": {"relaxation_and_ground_state": ["The learned potential PET-MAD, first guess at the structure, which DFT may not use (12 atoms): 9 s on 4 vCPUs (AMD EPYC).", "r²SCAN single point, 6 runs (12 atoms): from 15 s (60 k-points, light settings) to 40 s (150 k-points) on 4 vCPUs (Intel Xeon), summing to 2.8 min.", "r²SCAN relaxation (12 atoms, 100 k-points, 6 steps): 16 s on 16 vCPUs (Intel Xeon).", "r²SCAN single point with band energies (12 atoms, 96 k-points, bands at 139 k-points): 26 s on 16 vCPUs (Intel Xeon).", "r²SCAN single point with band energies (12 atoms, 96 k-points, bands at 10 k-points): 27 s on 4 vCPUs (Intel Xeon).", "r²SCAN+SOC single point with band energies, 2 runs (12 atoms, 60 k-points): 24 s (bands at 10 k-points) and 24 s (with a search for the band edges over many further k-points) on 16 vCPUs (Intel Xeon).", "Together these used 38 vCPU-minutes."]}}